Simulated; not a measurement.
{"formula": "BiCuP2Se6", "space_group": "P-31c", "property": "effective masses", "method": {"name": "r²SCAN+rVV10 without spin–orbit coupling or phonons, as the bare bands' conductivity masses, averaged over each edge's carriers at 300 K", "program": "The DFT code and BoltzTraP2 26.3.1", "known_error": "Without spin–orbit coupling, masses in compounds of Tl, Pb, Bi, Po or At can be far off, and in our tests on two lead chalcogenides were about four times the measured ones or more."}, "notes": ["A carrier's mass is the harmonic mean over directions.", "The distance to the next band is the least at one k-point, among the states within 0.1 eV of the edge.", "Spin–orbit coupling on its heavy atoms can change the masses markedly.", "Coordinates of k are in the reciprocal axes of the conventional cell.", "The remaining notes are on the crystal's structure and ground state.", "The ground state's band edges weren't searched for again with spin–orbit coupling, so its gap with that may be too wide. The ground state's two gaps alone don't show whether spin–orbit coupling has inverted the bands.", "r²SCAN+rVV10 puts Cu's and Ag's filled d levels too high, so such a compound's gap is typically 0.6 to 1.1 eV too narrow, and can close.", "With spin–orbit coupling a gap in r²SCAN+rVV10 is usually too narrow, unless the bands are inverted, so it needn't be nearer the real one than the gap without."], "caution": "The crystal's structure or ground state is in some doubt; see the notes after the results.", "structure": {"cell": {"a": 6.539, "c": 13.308}, "sites": [["Bi", "2c", "1/3", "2/3", 0.25], ["Cu", "2a", 0, 0, 0.25], ["P", "4f", "1/3", "2/3", 0.6649], ["Se", "12i", 0.0299, 0.3261, 0.6203]], "relaxed_in": "r²SCAN+rVV10", "starting_structure": "a calculated one from the Materials Project"}, "values": {"electron_mass_mₑ": 0.22, "electron_masses_by_direction_mₑ": {"in the ab plane": 0.16, "along c": 0.72}, "electron_density_of_states_mass_mₑ": 0.25, "effective_density_of_conduction_states_at_300_K_per_cm3": 3.1e+18, "conduction_bottom_at": "Γ", "distance_to_the_next_conduction_band_eV": 0.19, "hole_mass_mₑ": 1.7, "hole_masses_by_direction_mₑ": {"in the ab plane": 1.6, "along c": 1.7}, "hole_density_of_states_mass_mₑ": 5.8, "effective_density_of_valence_states_at_300_K_per_cm3": 3.5e+20, "valence_top_at": "near k = (0.16, 0.16, 0.37)", "distance_to_the_next_valence_band_eV": 0.0}, "ground_state": {"method": "r²SCAN+rVV10", "program": "dft", "energy_above_hull_meV_per_atom": 18, "magnetic_order": "none"}, "notes_on_the_results": {"notes": ["The remaining notes are on the crystal's structure and ground state.", "Another structure of this formula, a measured one (COD 4327329) in space group R-3, lies 12 meV per atom below the crystal."]}, "run_times": {"this_property": ["r²SCAN+rVV10 single point with band energies, 7 runs (20 atoms, 75 k-points): from 13 s (bands at 24 k-points) to 84 s (bands at 320 k-points) on 16 vCPUs (AMD EPYC), summing to 5.0 min.", "BoltzTraP2, band interpolation and Boltzmann transport (20 atoms, 7 bands, 588 irreducible k-points): 17 s on 4 vCPUs (AMD EPYC).", "Together these used 82 vCPU-minutes."]}}